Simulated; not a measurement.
{"series": "abstraction by a radical, as the site's atoms change (reaction: SiH₃(g) + H* → SiH₄(g); crystal: Si; face: (001)-2×1; cover of the other sites: H)", "what_changes": "the site's atoms", "about": "These values are gathered from the members' own records, and the series may have further members that aren't given here. A pair of members is compared in the methods that have both. The methods disagree on it if two put it in opposite orders, each by more than any stated margin, and it's otherwise too close to tell if one is within that margin. Signs are counted likewise. A percentage is null where the mean size is within the margin. Agreement between methods doesn't show that they're right.", "quantities": [{"quantity": "the barrier from the lowest earlier minimum on the surface to the saddle, in eV", "methods_and_checks": ["Plane-wave PAW DFT on slabs in the DFT code, with no zero-point terms. A learned potential proposed the structures, r²SCAN+rVV10 converged them, and any other method is a single point on those. This sort of step missed our check against measurements. Against 3 measured activation energies for an H atom to take hydrogen from silicon or diamond, with zero-point terms added and the lowest of our mechanisms for each, r²SCAN+rVV10 was off by 0.15 eV on average (131% of their mean size), and too low in each. Most of that error is diamond's, as silicon has almost no barrier. RPBE has no dispersion term, so can put a state that dispersion binds, as it does a large adsorbed molecule, far too high. The methods' agreement is therefore also counted without it. A value “on a cluster” is a hybrid's on the slab, corrected to the named method on a cluster that is cut from it, and so isn't independent of that hybrid's."], "members": [{"member": "at a surface Ge atom next to Ge", "r²SCAN+rVV10": 0.17, "CCSD(T) on a cluster": 0.39, "HSE06-D3(BJ)": 0.22, "rev-vdW-DF2": 0.12, "RPBE": 0.07, "ωB97M-V on a cluster": 0.35}, {"member": "at a surface Ge atom next to Si", "note": "A path with no barrier was found."}, {"member": "at a surface Si atom", "note": "Its own record lists a doubt.", "r²SCAN+rVV10": 0.06, "CCSD(T) on a cluster": 0.24, "HSE06-D3(BJ)": 0.08, "rev-vdW-DF2": 0.02, "RPBE": -0.01, "ωB97M-V": 0.2}], "agreement": {"margin": 0.03, "all methods but CCSD(T) on a cluster and RPBE and ωB97M-V on a cluster": {"on_each_member's_sign": {"agree": 1, "disagree": 0, "too_close_to_tell": 1}, "on_each_pair's_order": {"agree": 1, "disagree": 0}}, "all methods": {"on_each_member's_sign": {"agree": 1, "disagree": 0, "too_close_to_tell": 1}, "on_each_pair's_order": {"agree": 1, "disagree": 0}}, "HSE06-D3(BJ) against r²SCAN+rVV10": {"on_each_member's_sign": {"agree": 2, "disagree": 0}, "on_each_pair's_order": {"agree": 1, "disagree": 0}, "mean_difference": 0.035, "mean_absolute_difference_as_percent_of_the_mean_size": 30.4, "mean_absolute_difference_in_changes_between_members_as_percent_of_their_mean_size": 27.3}, "rev-vdW-DF2 against r²SCAN+rVV10": {"on_each_member's_sign": {"agree": 1, "disagree": 0, "too_close_to_tell": 1}, "on_each_pair's_order": {"agree": 1, "disagree": 0}, "mean_difference": -0.045, "mean_absolute_difference_as_percent_of_the_mean_size": 39.1, "mean_absolute_difference_in_changes_between_members_as_percent_of_their_mean_size": 9.1}, "CCSD(T) on a cluster against r²SCAN+rVV10": {"on_each_member's_sign": {"agree": 2, "disagree": 0}, "on_each_pair's_order": {"agree": 1, "disagree": 0}, "mean_difference": 0.2, "mean_absolute_difference_as_percent_of_the_mean_size": 173.9, "mean_absolute_difference_in_changes_between_members_as_percent_of_their_mean_size": 36.4}, "RPBE against r²SCAN+rVV10": {"on_each_member's_sign": {"agree": 1, "disagree": 0, "too_close_to_tell": 1}, "on_each_pair's_order": {"agree": 1, "disagree": 0}, "mean_difference": -0.085, "mean_absolute_difference_as_percent_of_the_mean_size": 73.9, "mean_absolute_difference_in_changes_between_members_as_percent_of_their_mean_size": 27.3}}}, {"quantity": "the largest rise on the whole way from the reactants to the products, any desorption included, in eV", "methods_and_checks": ["Plane-wave PAW DFT on slabs in the DFT code, with no zero-point terms. A learned potential proposed the structures, r²SCAN+rVV10 converged them, and any other method is a single point on those. This sort of step missed our check against measurements. Against 3 measured activation energies for an H atom to take hydrogen from silicon or diamond, with zero-point terms added and the lowest of our mechanisms for each, r²SCAN+rVV10 was off by 0.15 eV on average (131% of their mean size), and too low in each. Most of that error is diamond's, as silicon has almost no barrier. RPBE has no dispersion term, so can put a state that dispersion binds, as it does a large adsorbed molecule, far too high. The methods' agreement is therefore also counted without it. A value “on a cluster” is a hybrid's on the slab, corrected to the named method on a cluster that is cut from it, and so isn't independent of that hybrid's."], "members": [{"member": "at a surface Ge atom next to Ge", "r²SCAN+rVV10": 0.22, "CCSD(T) on a cluster": 0.39, "HSE06-D3(BJ)": 0.33, "rev-vdW-DF2": 0.22, "RPBE": 0.26, "ωB97M-V on a cluster": 0.35}, {"member": "at a surface Ge atom next to Si", "note": "No saddle was found.", "r²SCAN+rVV10": 0.22, "CCSD(T) on a cluster": 0.28, "HSE06-D3(BJ)": 0.33, "rev-vdW-DF2": 0.22, "RPBE": 0.0, "ωB97M-V on a cluster": 0.3}, {"member": "at a surface Si atom", "note": "Its own record lists a doubt.", "r²SCAN+rVV10": 0.22, "CCSD(T) on a cluster": 0.28, "HSE06-D3(BJ)": 0.34, "rev-vdW-DF2": 0.23, "RPBE": 0.17, "ωB97M-V": 0.3}], "agreement": {"margin": 0.03, "all methods but CCSD(T) on a cluster and RPBE and ωB97M-V on a cluster": {"on_each_member's_sign": {"agree": 3, "disagree": 0}, "on_each_pair's_order": {"agree": 0, "disagree": 0, "too_close_to_tell": 3}}, "all methods": {"on_each_member's_sign": {"agree": 2, "disagree": 0, "too_close_to_tell": 1}, "on_each_pair's_order": {"agree": 0, "disagree": 0, "too_close_to_tell": 3}}, "HSE06-D3(BJ) against r²SCAN+rVV10": {"on_each_member's_sign": {"agree": 3, "disagree": 0}, "on_each_pair's_order": {"agree": 0, "disagree": 0, "too_close_to_tell": 3}, "mean_difference": 0.113, "mean_absolute_difference_as_percent_of_the_mean_size": 51.5, "mean_absolute_difference_in_changes_between_members_as_percent_of_their_mean_size": null}, "rev-vdW-DF2 against r²SCAN+rVV10": {"on_each_member's_sign": {"agree": 3, "disagree": 0}, "on_each_pair's_order": {"agree": 0, "disagree": 0, "too_close_to_tell": 3}, "mean_difference": 0.00333, "mean_absolute_difference_as_percent_of_the_mean_size": 1.5, "mean_absolute_difference_in_changes_between_members_as_percent_of_their_mean_size": null}, "CCSD(T) on a cluster against r²SCAN+rVV10": {"on_each_member's_sign": {"agree": 3, "disagree": 0}, "on_each_pair's_order": {"agree": 0, "disagree": 0, "too_close_to_tell": 3}, "mean_difference": 0.0967, "mean_absolute_difference_as_percent_of_the_mean_size": 43.9, "mean_absolute_difference_in_changes_between_members_as_percent_of_their_mean_size": null}, "RPBE against r²SCAN+rVV10": {"on_each_member's_sign": {"agree": 2, "disagree": 0, "too_close_to_tell": 1}, "on_each_pair's_order": {"agree": 0, "disagree": 0, "too_close_to_tell": 3}, "mean_difference": -0.0767, "mean_absolute_difference_as_percent_of_the_mean_size": 47.0, "mean_absolute_difference_in_changes_between_members_as_percent_of_their_mean_size": null}, "ωB97M-V on a cluster against r²SCAN+rVV10": {"on_each_member's_sign": {"agree": 2, "disagree": 0}, "on_each_pair's_order": {"agree": 0, "disagree": 0, "too_close_to_tell": 1}, "mean_difference": 0.105, "mean_absolute_difference_as_percent_of_the_mean_size": 47.7, "mean_absolute_difference_in_changes_between_members_as_percent_of_their_mean_size": null}}}, {"quantity": "the saddle's energy from the gas, in eV", "methods_and_checks": ["Plane-wave PAW DFT on slabs in the DFT code, with no zero-point terms. A learned potential proposed the structures, r²SCAN+rVV10 converged them, and any other method is a single point on those. This sort of step missed our check against measurements. Against 3 measured activation energies for an H atom to take hydrogen from silicon or diamond, with zero-point terms added and the lowest of our mechanisms for each, r²SCAN+rVV10 was off by 0.15 eV on average (131% of their mean size), and too low in each. Most of that error is diamond's, as silicon has almost no barrier. RPBE has no dispersion term, so can put a state that dispersion binds, as it does a large adsorbed molecule, far too high. The methods' agreement is therefore also counted without it. A value “on a cluster” is a hybrid's on the slab, corrected to the named method on a cluster that is cut from it, and so isn't independent of that hybrid's."], "members": [{"member": "at a surface Ge atom next to Ge", "r²SCAN+rVV10": -0.03, "CCSD(T) on a cluster": 0.1, "HSE06-D3(BJ)": -0.12, "rev-vdW-DF2": -0.09, "RPBE": 0.26, "ωB97M-V on a cluster": 0.05}, {"member": "at a surface Ge atom next to Si", "note": "A path with no barrier was found."}, {"member": "at a surface Si atom", "note": "Its own record lists a doubt.", "r²SCAN+rVV10": -0.14, "CCSD(T) on a cluster": -0.02, "HSE06-D3(BJ)": -0.26, "rev-vdW-DF2": -0.2, "RPBE": 0.17, "ωB97M-V": -0.07}], "agreement": {"margin": 0.03, "all methods but CCSD(T) on a cluster and RPBE and ωB97M-V on a cluster": {"on_each_member's_sign": {"agree": 1, "disagree": 0, "too_close_to_tell": 1}, "on_each_pair's_order": {"agree": 1, "disagree": 0}}, "all methods": {"on_each_member's_sign": {"agree": 0, "disagree": 2}, "on_each_pair's_order": {"agree": 1, "disagree": 0}}, "HSE06-D3(BJ) against r²SCAN+rVV10": {"on_each_member's_sign": {"agree": 1, "disagree": 0, "too_close_to_tell": 1}, "on_each_pair's_order": {"agree": 1, "disagree": 0}, "mean_difference": -0.105, "mean_absolute_difference_as_percent_of_the_mean_size": 123.5, "mean_absolute_difference_in_changes_between_members_as_percent_of_their_mean_size": 27.3}, "rev-vdW-DF2 against r²SCAN+rVV10": {"on_each_member's_sign": {"agree": 1, "disagree": 0, "too_close_to_tell": 1}, "on_each_pair's_order": {"agree": 1, "disagree": 0}, "mean_difference": -0.06, "mean_absolute_difference_as_percent_of_the_mean_size": 70.6, "mean_absolute_difference_in_changes_between_members_as_percent_of_their_mean_size": 0.0}, "CCSD(T) on a cluster against r²SCAN+rVV10": {"on_each_member's_sign": {"agree": 0, "disagree": 0, "too_close_to_tell": 2}, "on_each_pair's_order": {"agree": 1, "disagree": 0}, "mean_difference": 0.125, "mean_absolute_difference_as_percent_of_the_mean_size": 147.1, "mean_absolute_difference_in_changes_between_members_as_percent_of_their_mean_size": 9.1}, "RPBE against r²SCAN+rVV10": {"on_each_member's_sign": {"agree": 0, "disagree": 1, "too_close_to_tell": 1}, "on_each_pair's_order": {"agree": 1, "disagree": 0}, "mean_difference": 0.3, "mean_absolute_difference_as_percent_of_the_mean_size": 352.9, "mean_absolute_difference_in_changes_between_members_as_percent_of_their_mean_size": 18.2}}}, {"quantity": "the adsorption energy, in eV", "methods_and_checks": ["Plane-wave PAW DFT on slabs in the DFT code, with no zero-point terms. A learned potential proposed the structures, r²SCAN+rVV10 converged them, and any other method is a single point on those. This sort of step missed our check against measurements. Against 3 measured activation energies for an H atom to take hydrogen from silicon or diamond, with zero-point terms added and the lowest of our mechanisms for each, r²SCAN+rVV10 was off by 0.15 eV on average (131% of their mean size), and too low in each. Most of that error is diamond's, as silicon has almost no barrier. RPBE has no dispersion term, so can put a state that dispersion binds, as it does a large adsorbed molecule, far too high. The methods' agreement is therefore also counted without it. A value “on a cluster” is a hybrid's on the slab, corrected to the named method on a cluster that is cut from it, and so isn't independent of that hybrid's."], "members": [{"member": "at a surface Ge atom next to Ge", "r²SCAN+rVV10": -0.2, "CCSD(T) on a cluster": -0.29, "HSE06-D3(BJ)": -0.34, "rev-vdW-DF2": -0.22, "RPBE": 0.18, "ωB97M-V on a cluster": -0.3}, {"member": "at a surface Si atom", "note": "Its own record lists a doubt.", "r²SCAN+rVV10": -0.2, "CCSD(T) on a cluster": -0.26, "HSE06-D3(BJ)": -0.34, "rev-vdW-DF2": -0.22, "RPBE": 0.17, "ωB97M-V": -0.27}], "agreement": {"margin": 0.03, "all methods but CCSD(T) on a cluster and RPBE and ωB97M-V on a cluster": {"on_each_member's_sign": {"agree": 2, "disagree": 0}, "on_each_pair's_order": {"agree": 0, "disagree": 0, "too_close_to_tell": 1}}, "all methods": {"on_each_member's_sign": {"agree": 0, "disagree": 2}, "on_each_pair's_order": {"agree": 0, "disagree": 0, "too_close_to_tell": 1}}, "HSE06-D3(BJ) against r²SCAN+rVV10": {"on_each_member's_sign": {"agree": 2, "disagree": 0}, "on_each_pair's_order": {"agree": 0, "disagree": 0, "too_close_to_tell": 1}, "mean_difference": -0.14, "mean_absolute_difference_as_percent_of_the_mean_size": 70.0, "mean_absolute_difference_in_changes_between_members_as_percent_of_their_mean_size": null}, "rev-vdW-DF2 against r²SCAN+rVV10": {"on_each_member's_sign": {"agree": 2, "disagree": 0}, "on_each_pair's_order": {"agree": 0, "disagree": 0, "too_close_to_tell": 1}, "mean_difference": -0.02, "mean_absolute_difference_as_percent_of_the_mean_size": 10.0, "mean_absolute_difference_in_changes_between_members_as_percent_of_their_mean_size": null}, "CCSD(T) on a cluster against r²SCAN+rVV10": {"on_each_member's_sign": {"agree": 2, "disagree": 0}, "on_each_pair's_order": {"agree": 0, "disagree": 0, "too_close_to_tell": 1}, "mean_difference": -0.075, "mean_absolute_difference_as_percent_of_the_mean_size": 37.5, "mean_absolute_difference_in_changes_between_members_as_percent_of_their_mean_size": null}, "RPBE against r²SCAN+rVV10": {"on_each_member's_sign": {"agree": 0, "disagree": 2}, "on_each_pair's_order": {"agree": 0, "disagree": 0, "too_close_to_tell": 1}, "mean_difference": 0.375, "mean_absolute_difference_as_percent_of_the_mean_size": 187.5, "mean_absolute_difference_in_changes_between_members_as_percent_of_their_mean_size": null}}}, {"quantity": "the reaction energy, in eV", "methods_and_checks": ["Plane-wave PAW DFT on slabs in the DFT code, with no zero-point terms. A learned potential proposed the structures, r²SCAN+rVV10 converged them, and any other method is a single point on those. This sort of step missed our check against measurements. Against 3 measured activation energies for an H atom to take hydrogen from silicon or diamond, with zero-point terms added and the lowest of our mechanisms for each, r²SCAN+rVV10 was off by 0.15 eV on average (131% of their mean size), and too low in each. Most of that error is diamond's, as silicon has almost no barrier. RPBE has no dispersion term, so can put a state that dispersion binds, as it does a large adsorbed molecule, far too high. The methods' agreement is therefore also counted without it. A value “on a cluster” is a hybrid's on the slab, corrected to the named method on a cluster that is cut from it, and so isn't independent of that hybrid's."], "members": [{"member": "at a surface Ge atom next to Ge", "r²SCAN+rVV10": -0.77, "CCSD(T) on a cluster": -0.83, "HSE06-D3(BJ)": -0.81, "rev-vdW-DF2": -0.86, "RPBE": -0.86, "ωB97M-V on a cluster": -0.92}, {"member": "at a surface Ge atom next to Si", "r²SCAN+rVV10": -0.78, "CCSD(T) on a cluster": -0.84, "HSE06-D3(BJ)": -0.81, "rev-vdW-DF2": -0.86, "RPBE": -0.86, "ωB97M-V on a cluster": -0.92}, {"member": "at a surface Si atom", "note": "Its own record lists a doubt.", "r²SCAN+rVV10": -0.49, "CCSD(T) on a cluster": -0.47, "HSE06-D3(BJ)": -0.54, "rev-vdW-DF2": -0.53, "RPBE": -0.53, "ωB97M-V": -0.48}], "agreement": {"margin": 0.03, "all methods but CCSD(T) on a cluster and RPBE and ωB97M-V on a cluster": {"on_each_member's_sign": {"agree": 3, "disagree": 0}, "on_each_pair's_order": {"agree": 2, "disagree": 0, "too_close_to_tell": 1}}, "all methods": {"on_each_member's_sign": {"agree": 3, "disagree": 0}, "on_each_pair's_order": {"agree": 2, "disagree": 0, "too_close_to_tell": 1}}, "HSE06-D3(BJ) against r²SCAN+rVV10": {"on_each_member's_sign": {"agree": 3, "disagree": 0}, "on_each_pair's_order": {"agree": 2, "disagree": 0, "too_close_to_tell": 1}, "mean_difference": -0.04, "mean_absolute_difference_as_percent_of_the_mean_size": 5.9, "mean_absolute_difference_in_changes_between_members_as_percent_of_their_mean_size": 6.9}, "rev-vdW-DF2 against r²SCAN+rVV10": {"on_each_member's_sign": {"agree": 3, "disagree": 0}, "on_each_pair's_order": {"agree": 2, "disagree": 0, "too_close_to_tell": 1}, "mean_difference": -0.07, "mean_absolute_difference_as_percent_of_the_mean_size": 10.3, "mean_absolute_difference_in_changes_between_members_as_percent_of_their_mean_size": 17.2}, "CCSD(T) on a cluster against r²SCAN+rVV10": {"on_each_member's_sign": {"agree": 3, "disagree": 0}, "on_each_pair's_order": {"agree": 2, "disagree": 0, "too_close_to_tell": 1}, "mean_difference": -0.0333, "mean_absolute_difference_as_percent_of_the_mean_size": 6.9, "mean_absolute_difference_in_changes_between_members_as_percent_of_their_mean_size": 27.6}, "RPBE against r²SCAN+rVV10": {"on_each_member's_sign": {"agree": 3, "disagree": 0}, "on_each_pair's_order": {"agree": 2, "disagree": 0, "too_close_to_tell": 1}, "mean_difference": -0.07, "mean_absolute_difference_as_percent_of_the_mean_size": 10.3, "mean_absolute_difference_in_changes_between_members_as_percent_of_their_mean_size": 17.2}, "ωB97M-V on a cluster against r²SCAN+rVV10": {"on_each_member's_sign": {"agree": 2, "disagree": 0}, "on_each_pair's_order": {"agree": 0, "disagree": 0, "too_close_to_tell": 1}, "mean_difference": -0.145, "mean_absolute_difference_as_percent_of_the_mean_size": 18.7, "mean_absolute_difference_in_changes_between_members_as_percent_of_their_mean_size": null}}}]}